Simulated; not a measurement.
{"formula": "Y5Co2In4", "space_group": "Pbam", "property": "magnetic ground state among collinear orders", "method": {"name": "r²SCAN", "program": "dft", "known_error": "On metals of V to Ni other than oxides and halides in our tests, it told rightly whether a magnet has a net moment or is an antiferromagnet in 82 of 96, made strong magnets' net moments 14% too large on average, and gave moments to 13 of 22 that have no magnetic order. Its competing phases and elements may have used any of our builds. Put on one zero, their energies agreed within 0.13 meV per atom in nine of ten, but about one magnetic run in fifty ended in another state."}, "notes": ["The moments are spins alone, and a site's is that within a sphere whose radius is about 0.4 of its atom's shortest bond.", "A label such as Y1 counts that element's sites, in the structure's order.", "r²SCAN puts the magnetic metals Cr, Fe and Co too low in energy beside many of their compounds, so one that has been made can seem unstable, most of all where that element is among its competing phases.", "Plain r²SCAN's moments in the antiferromagnetic metals that we tested were about right where the measured ones are large, but 1 to 2 μB too high where those are about 2 μB or less. Plain r²SCAN also gives moments, small or large, to many metals that have no magnetic order."], "caution": "Some of these results are doubtful; see the notes after them.", "structure": {"cell": {"a": 7.973, "b": 18.033, "c": 3.603}, "sites": [["Y", "2a", 0, 0, 0], ["Y", "4g", 0.1165, 0.4128, 0], ["Y", "4g", 0.2431, 0.2198, 0], ["Co", "4h", 0.0216, 0.3028, 0.5], ["In", "4h", 0.076, 0.8473, 0.5], ["In", "4h", 0.2057, 0.5697, 0.5]], "relaxed_in": "r²SCAN", "starting_structure": "a guess, made by putting other elements into another crystal's structure, and relaxing or resizing it with learned potentials"}, "values": {"magnetic_order": "antiferromagnetic", "kind_of_order_is_decided_in_this_method": true, "net_moment_μB_per_formula_unit": 0.0, "site_moments_μB": {"Y1": [0.05, -0.05], "Y2": [0.14, -0.14], "Y3": [0.16, -0.16, 0.02, -0.02], "Co": [1.5, -1.5, 1.25, -1.25]}, "list_of_orders": [{"order": "the ground state's order (spins opposed in none of the Co–Co pairs at 3.62 Å, half at 4.40 Å and all at 7.15 Å)", "energy_meV_per_magnetic_atom": -5.8}, {"order": "spins opposed in none of the Co–Co pairs at 3.62 Å, half at 4.40 Å and none at 7.15 Å", "energy_meV_per_magnetic_atom": -1.7}, {"order": "spins opposed in none of the Co–Co pairs at 3.62 Å, none at 4.40 Å and all at 7.15 Å", "energy_meV_per_magnetic_atom": -0.4}, {"order": "parallel spins", "energy_meV_per_magnetic_atom": 0}, {"order": "spins opposed in all of the Co–Co pairs at 3.62 Å, none at 4.40 Å and none at 7.15 Å", "energy_meV_per_magnetic_atom": 105}]}, "ground_state": {"method": "r²SCAN", "program": "dft", "energy_above_hull_meV_per_atom": 24}, "notes_on_the_results": {"notes": ["By their coarse meshes of k-points, the list's energies can be several meV off.", "Spins are parallel out to 3.60 Å, and opposed in half of the Co–Co pairs at 4.42 Å and in half at 5.70 Å.", "This is the lowest state found from 15 collinear starts. The list's distances and energies, per Co, are from rougher runs with fewer k-points, on the structure relaxed from parallel spins. With the two compared states relaxed and with the full k-points, this state lies 9.8 meV per Co below parallel spins. The list leaves out further states, from +5.1 up.", "In its magnetic order, a distortion shifts atoms by up to 0.03 Å, which is averaged out in the structure that is given."]}}